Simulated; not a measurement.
{"formula": "NaLa2IrO6", "space_group": "P2_1/c", "property": "electric field gradients and quadrupole couplings", "method": {"name": "r²SCAN", "program": "dft", "known_error": "These runs use the DFT code's usual PAW data, as the ground state did."}, "notes": ["The gradients are for atoms at rest. Vzz is the tensor's principal value of largest size. A coupling is the size of eQVzz/h, for the isotope's tabulated quadrupole moment Q (Stone, IAEA, INDC(NDS)-0833, 2021). A site's number counts its element's sites in the structure's order.", "Spin–orbit coupling is left out, which can move the gradients at and beside Ir. In our tests it moved some heavy elements' by next to nothing, and Bi's in Bi₂Se₃ by over half.", "The gradients are those of the magnetic state, whose order, uneven filling of the orbitals or slight distortion can give a site a gradient or an asymmetry that the structure's symmetry forbids. Where it makes a site's atoms differ, the largest is given. An NQR line leaves out the hyperfine field of that order, which would split it.", "The gradient at Ir depends on how its open d shell is filled, which spin–orbit coupling, left out here, can change. In our tests on four salts of Fe with nearly degenerate d orbitals, the splittings were mostly 1.6 to 3 times too large.", "The remaining notes are on the crystal's structure and ground state.", "The magnetic orders were compared without spin–orbit coupling, which is strong on Ir, and can change which is lowest.", "r²SCAN can choose the wrong magnetic order, or give one to a crystal that really has none."], "caution": "The crystal's structure or ground state is in some doubt; see the notes after the results.", "structure": {"cell": {"a": 5.586, "b": 5.924, "c": 9.691, "beta": 123.44}, "sites": [["Na", "2a", 0, 0, 0], ["La", "4e", 0.2293, 0.0663, 0.744], ["Ir", "2d", 0.5, 0, 0.5], ["O", "4e", 0.1552, 0.1763, 0.449], ["O", "4e", 0.2806, 0.7247, 0.4441], ["O", "4e", 0.3666, 0.0398, 0.2635]], "relaxed_in": "r²SCAN", "starting_structure": "a measured one from the Crystallography Open Database"}, "values": {"sites": {"Na": {"Vzz_1e21_V_per_m2": 0.93, "asymmetry": 0.48, "isotope": "23Na", "quadrupole_coupling_size_MHz": 2.33, "highest_NQR_line_MHz": 1.21}, "La": {"Vzz_1e21_V_per_m2": -11.6, "asymmetry": 0.26, "isotope": "139La", "quadrupole_coupling_size_MHz": 57.7, "highest_NQR_line_MHz": 12.3}, "Ir": {"Vzz_1e21_V_per_m2": 24.5, "asymmetry": 0.13, "Vzz_axis": "towards a neighbouring O", "isotope": "191Ir", "quadrupole_coupling_size_MHz": 483, "highest_NQR_line_MHz": 242}, "O1": {"Vzz_1e21_V_per_m2": 7.99, "asymmetry": 0.28, "isotope": "17O", "quadrupole_coupling_size_MHz": 4.94, "highest_NQR_line_MHz": 1.46}, "O2": {"Vzz_1e21_V_per_m2": 5.78, "asymmetry": 0.38, "isotope": "17O", "quadrupole_coupling_size_MHz": 3.58, "highest_NQR_line_MHz": 1.05}, "O3": {"Vzz_1e21_V_per_m2": 8.29, "asymmetry": 0.32, "isotope": "17O", "quadrupole_coupling_size_MHz": 5.13, "highest_NQR_line_MHz": 1.51}}}, "ground_state": {"method": "r²SCAN", "program": "dft", "energy_above_hull_meV_per_atom": 0, "magnetic_order": "antiferromagnetic"}, "notes_on_the_results": {"notes": ["Among the atoms of Ir, Vzz lies along 2 different directions.", "By Löwdin's projections in the DFT code, Ir's d orbitals hold 6.77 electrons, and dxy + dx²−y² − (dxz + dyz)/2 − dz² is +0.49, with z along the axis of Vzz. These counts move charge from anions to cations, so they compare only between sites with like neighbours, and to about 0.03 electron. A positive imbalance makes Vzz more positive, but uneven p orbitals, which aren't counted, often outweigh it.", "The gradient at Ir is less sure than the known error says.", "The remaining notes are on the crystal's structure and ground state.", "Without a U, the gap in r²SCAN of a compound with moments on an open d shell can be several times too narrow.", "By the formula's charges, its Ir has four 5d electrons, and in an octahedron spin–orbit coupling usually leaves such an ion with no moment (J = 0). So the real crystal may well have no moments on Ir, and no order of them. In our tests K₂OsBr₆ and Ba₂YIrO₆ kept their moments even with the coupling, though both are really non-magnetic (Warzanowski et al., doi:10.1103/PhysRevB.108.125120, 2023; and Hammerath et al., arXiv:1707.06027, 2017)."]}, "run_times": {"this_property": ["r²SCAN single point with electric field gradients (40 atoms, 96 k-points, spin-polarised): 3.4 min on 16 vCPUs (Intel Xeon).", "r²SCAN single point (40 atoms, 96 k-points, spin-polarised): 2.1 min on 16 vCPUs (AMD EPYC).", "Together these used 88 vCPU-minutes."]}}